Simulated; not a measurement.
{"material": "amorphous AlNbO₄ on monolayer WSe₂", "family": "amorphous insulators on monolayer channels", "design": {"channel": "WSe2", "host": "Nb", "guest": "Al", "share": 0.5, "nitrogen": 0}, "what": "one periodic stack of amorphous AlNbO₄ and monolayer WSe₂, with two interfaces", "formula": "Al21Nb21W12H8O88Se24", "method": "A stack is periodic, with one perfect trigonal prismatic sheet of 12 formula units between the two faces of a film of the insulator. The film was melted and quenched alone by the learned potential PET-MAD, with every mass set to 25 u, and four hydrogens on each face, which extra anions balance (two H₂O in an oxide). Restraints kept it within 21 Å, the anions apart, and each hydrogen on an anion near its face. That potential, with D3's dispersion, laid the sheet on the film and set the stack's height. Then r²SCAN+rVV10 relaxed its atoms for up to about eight steps at Γ, and r²SCAN at one other k-point lined up the sheet and the film's middle by the potentials at their atoms. The insulator's edges are medians over 6 cells of the glass alone, which PET-MAD quenched and r²SCAN relaxed. They are from PBE0 with 1/ε∞ of exact exchange, in one snapshot of PET-MAD's zero-point and 300 K vibrations. The sheet is cut from the 2H crystal, as r²SCAN+rVV10 relaxes that. Its edges are the free sheet's in HSE06, each moved as spin–orbit coupling moves r²SCAN's. The code is our DFT code, but for the crystal, the spin–orbit shifts and the glass's ε∞, which are VASP's.", "check_against_measurements": {"summary": "This method failed its check, against 20 barriers for holes by photoemission on MoS₂ and WS₂ of one or more layers. A change of insulator was 1.31 eV off (root mean square), where 0.5 was allowed and predicting no change gives 1.28. The values were 1.0 eV off, and the worst, one each of TiO₂ and ZnO, 2.5 eV. Three changes of channel on silica were 0.95 eV off, against 0.57. Six conduction edges by internal photoemission were from 0.4 eV too low to 1.4 eV too high. These figures are from before hydrogen was tethered to the anions in the melt. The channel's gap, which the barrier for electrons subtracts, is unchecked, as are the density, the permittivity and the bonds.", "properties": {}}, "caveats": ["The barriers rest on the dipoles of the film's faces, which the potential and the assumed amount of hydrogen set, and the standard errors leave that out. The potential feels no long-range field, and nothing keeps a film unpolarised. So a stack's barriers are for the film's middle, between faces whose own can differ by 2 eV. An insulator that is grown on a sheet may meet it quite differently, and its screening of the sheet's gap isn't included.", "A stack has a gap if r²SCAN gives it over 0.3 eV at its one k-point. The others are averaged in, and the mean is unsound if they are the majority.", "By our own rule, a cell is partly crystallised if its cations' strongest Bragg peak is over half a perfect crystal's. Glassy ones have 0.15 to 0.4 of it, and some lie between.", "The hybrid's gaps of these glasses can miss those of real films by about 2 eV either way. Silica's is 9.9 eV against a measured 8.9 (Afanas'ev and Stesmans, 2000).", "The quick quench leaves defects in some films, such as molecules of water, or silicon with under four anions."], "this_stack": {"electron_barrier_ev": 0.096, "hole_barrier_ev": 4.007, "r2scan_gap_at_one_k_point_ev": 1.221}, "mean_of_all_stacks": {"electron_barrier_ev": 0.143, "hole_barrier_ev": 3.961, "percent_with_a_gap": 93.75}, "partly_crystallised": false, "strongest_bragg_peak_of_the_cations": 0.187, "closest_pair_across_without_hydrogen": {"atoms": "Se–O", "angstrom": 2.98}, "hydrogens_on_no_anion": 0, "oxygens_with_two_or_more_hydrogens": 1, "quench_ps": 14.1, "structure_from_learned_potential": {"lattice_angstrom": [[11.424, 0.0, 0.0], [-5.712, 9.894, 0.0], [0.0, 0.0, 25.6]], "sites_fractional": [["W", 0.1765, 0.6755, 0.0619], ["Se", 0.8432, 0.3411, 0.997], ["Se", 0.8429, 0.3421, 0.1265], ["W", 0.344, 0.009, 0.0614], ["Se", 0.0101, 0.6764, 0.9968], ["Se", 0.0092, 0.675, 0.1269], ["W", 0.1764, 0.1762, 0.0622], ["Se", 0.8412, 0.8426, 0.9988], ["Se", 0.8418, 0.8407, 0.1273], ["W", 0.3431, 0.5106, 0.0616], ["Se", 0.0089, 0.1743, 0.9977], ["Se", 0.0106, 0.1761, 0.1277], ["W", 0.5089, 0.8421, 0.0623], ["Se", 0.1756, 0.5085, 0.9968], ["Se", 0.1768, 0.5093, 0.127], ["W", 0.5106, 0.3425, 0.0612], ["Se", 0.176, 0.0092, 0.9974], ["Se", 0.1779, 0.0094, 0.1262], ["W", 0.6748, 0.6748, 0.0622], ["Se", 0.3425, 0.3425, 0.9968], ["Se", 0.3449, 0.3449, 0.1258], ["W", 0.8423, 0.0092, 0.0633], ["Se", 0.5098, 0.6765, 0.9968], ["Se", 0.5091, 0.6755, 0.1273], ["W", 0.6755, 0.1751, 0.0621], ["Se", 0.3432, 0.8416, 0.9967], ["Se", 0.3421, 0.8425, 0.1271], ["W", 0.8437, 0.5088, 0.0612], ["Se", 0.5104, 0.1755, 0.9964], ["Se", 0.509, 0.1761, 0.1267], ["W", 0.0092, 0.8419, 0.0624], ["Se", 0.677, 0.5097, 0.9964], ["Se", 0.6777, 0.5085, 0.1258], ["W", 0.0101, 0.3421, 0.0623], ["Se", 0.6768, 0.0085, 0.9976], ["Se", 0.6751, 0.0092, 0.1278], ["Al", 0.5965, 0.6547, 0.5526], ["O", 0.6885, 0.264, 0.4836], ["O", 0.3455, 0.2289, 0.4233], ["Nb", 0.678, 0.6162, 0.4413], ["O", 0.3264, 0.4814, 0.2628], ["O", 0.6549, 0.8262, 0.5711], ["O", 0.1677, 0.08, 0.7166], ["O", 0.9617, 0.8655, 0.8941], ["Al", 0.9757, 0.9439, 0.8338], ["Al", 0.4449, 0.5911, 0.636], ["O", 0.2686, 0.4689, 0.4724], ["O", 0.854, 0.6997, 0.7381], ["Al", 0.2463, 0.542, 0.306], ["Nb", 0.4809, 0.9316, 0.4212], ["O", 0.2488, 0.4654, 0.3664], ["O", 0.0695, 0.4744, 0.2869], ["O", 0.6676, 0.4469, 0.4451], ["Nb", 0.3132, 0.8239, 0.6639], ["Al", 0.9778, 0.5697, 0.2825], ["O", 0.4516, 0.8772, 0.5041], ["Nb", 0.0696, 0.3671, 0.4162], ["Al", 0.352, 0.6501, 0.7355], ["Nb", 0.113, 0.0676, 0.2728], ["O", 0.0714, 0.5287, 0.4304], ["O", 0.4001, 0.6978, 0.6691], ["O", 0.648, 0.0808, 0.6163], ["O", 0.0346, 0.3812, 0.8127], ["O", 0.9451, 0.2639, 0.4676], ["O", 0.6859, 0.7861, 0.706], ["O", 0.1797, 0.5288, 0.7246], ["O", 0.9834, 0.8429, 0.5459], ["O", 0.1797, 0.7815, 0.6015], ["O", 0.6971, 0.585, 0.5263], ["O", 0.6106, 0.6205, 0.625], ["Nb", 0.6654, 0.3947, 0.7583], ["O", 0.6649, 0.4833, 0.6963], ["O", 0.8413, 0.2174, 0.2512], ["O", 0.483, 0.5119, 0.4093], ["O", 0.167, 0.2977, 0.744], ["O", 0.0627, 0.1966, 0.2881], ["O", 0.1589, 0.8436, 0.6908], ["O", 0.0572, 0.1191, 0.8373], ["Nb", 0.3065, 0.2686, 0.6917], ["Nb", 0.9426, 0.7746, 0.3713], ["O", 0.6095, 0.9794, 0.7649], ["O", 0.1442, 0.2374, 0.4108], ["O", 0.601, 0.232, 0.7041], ["Nb", 0.5117, 0.2379, 0.4436], ["O", 0.2719, 0.0227, 0.3002], ["O", 0.8926, 0.0541, 0.726], ["Nb", 0.5122, 0.0733, 0.7528], ["Al", 0.0397, 0.8411, 0.4826], ["O", 0.0217, 0.9794, 0.2191], ["Al", 0.9749, 0.2872, 0.2941], ["O", 0.9113, 0.5161, 0.5184], ["O", 0.0553, 0.8728, 0.7943], ["Nb", 0.4004, 0.3688, 0.2611], ["O", 0.616, 0.4858, 0.8081], ["O", 0.8331, 0.4781, 0.244], ["Al", 0.0142, 0.0517, 0.6847], ["O", 0.4519, 0.6092, 0.7713], ["O", 0.2574, 0.3166, 0.5584], ["O", 0.8887, 0.6623, 0.6286], ["Nb", 0.5935, 0.942, 0.5605], ["O", 0.5727, 0.6794, 0.4812], ["O", 0.109, 0.7353, 0.2652], ["O", 0.409, 0.8465, 0.5968], ["O", 0.5989, 0.2206, 0.7979], ["O", 0.686, 0.3486, 0.5903], ["O", 0.5181, 0.232, 0.268], ["O", 0.8666, 0.6425, 0.8497], ["O", 0.4349, 0.0076, 0.6773], ["O", 0.4319, 0.9749, 0.3525], ["Al", 0.952, 0.6867, 0.7863], ["O", 0.0004, 0.9171, 0.3246], ["O", 0.1557, 0.7826, 0.4942], ["O", 0.6632, 0.0437, 0.4223], ["O", 0.9525, 0.3576, 0.6999], ["O", 0.3127, 0.7166, 0.3097], ["O", 0.2751, 0.2072, 0.2304], ["O", 0.1983, 0.083, 0.5047], ["O", 0.5807, 0.4908, 0.2394], ["O", 0.5535, 0.2374, 0.3741], ["Nb", 0.7288, 0.4322, 0.5238], ["O", 0.4185, 0.5807, 0.5682], ["O", 0.9076, 0.6214, 0.3346], ["Nb", 0.0541, 0.8527, 0.6108], ["Al", 0.4131, 0.6029, 0.4428], ["Nb", 0.7364, 0.9168, 0.7542], ["O", 0.0826, 0.6472, 0.78], ["Al", 0.771, 0.1704, 0.469], ["Al", 0.1817, 0.9473, 0.7455], ["Nb", 0.3118, 0.1929, 0.5575], ["O", 0.8916, 0.7073, 0.4489], ["O", 0.1387, 0.4433, 0.6037], ["Al", 0.4547, 0.4706, 0.7953], ["O", 0.3409, 0.0224, 0.7755], ["Al", 0.1716, 0.1152, 0.4398], ["O", 0.4367, 0.0998, 0.5756], ["Nb", 0.1096, 0.3799, 0.6698], ["O", 0.3149, 0.392, 0.8389], ["O", 0.4796, 0.2999, 0.5162], ["O", 0.368, 0.3083, 0.3292], ["O", 0.138, 0.7906, 0.3736], ["O", 0.4095, 0.253, 0.6402], ["Al", 0.2861, 0.7897, 0.5421], ["Nb", 0.7697, 0.6711, 0.6734], ["O", 0.3304, 0.7931, 0.7399], ["Al", 0.3233, 0.361, 0.3882], ["Al", 0.2506, 0.4774, 0.5434], ["Al", 0.4423, 0.1333, 0.3241], ["Al", 0.0775, 0.6009, 0.4904], ["O", 0.0632, 0.9441, 0.4269], ["Al", 0.0121, 0.4685, 0.7583], ["O", 0.4221, 0.3334, 0.7483], ["O", 0.4246, 0.7494, 0.4149], ["Nb", 0.5627, 0.182, 0.6254], ["O", 0.4252, 0.052, 0.4532], ["O", 0.9503, 0.2955, 0.3618], ["O", 0.9361, 0.8915, 0.6567], ["O", 0.2095, 0.6126, 0.5301], ["O", 0.7336, 0.0629, 0.521], ["Nb", 0.2396, 0.8316, 0.3156], ["Nb", 0.1382, 0.2973, 0.8136], ["O", 0.3288, 0.4398, 0.6692], ["O", 0.7485, 0.7193, 0.3803], ["O", 0.8499, 0.4707, 0.7706], ["O", 0.1827, 0.0368, 0.6062], ["O", 0.8068, 0.8819, 0.8135], ["O", 0.1017, 0.2092, 0.6534], ["H", 0.6124, 0.2986, 0.2726], ["H", 0.7814, 0.2534, 0.2511], ["H", 0.8428, 0.4378, 0.2124], ["H", 0.6656, 0.4899, 0.2409], ["H", 0.8982, 0.7246, 0.8747], ["H", 0.1766, 0.7115, 0.7688], ["H", 0.7675, 0.5918, 0.8453], ["H", 0.0392, 0.897, 0.9166]]}, "structure_after_r2scan": {"lattice_angstrom": [[11.424, 0.0, 0.0], [-5.712, 9.894, 0.0], [0.0, 0.0, 25.6]], "sites_fractional": [["W", 0.1858, 0.7155, 0.0596], ["Se", 0.8531, 0.3815, 0.994], ["Se", 0.8527, 0.3819, 0.123], ["W", 0.3531, 0.0495, 0.0587], ["Se", 0.0203, 0.7156, 0.9941], ["Se", 0.0185, 0.7158, 0.1247], ["W", 0.1859, 0.2156, 0.0594], ["Se", 0.8501, 0.8838, 0.9952], ["Se", 0.8509, 0.8812, 0.1246], ["W", 0.3529, 0.5502, 0.0595], ["Se", 0.0192, 0.2152, 0.9942], ["Se", 0.0205, 0.216, 0.1254], ["W", 0.5196, 0.8824, 0.0596], ["Se", 0.1862, 0.5493, 0.9941], ["Se", 0.186, 0.5493, 0.1251], ["W", 0.5203, 0.3825, 0.0588], ["Se", 0.1856, 0.0494, 0.9938], ["Se", 0.1861, 0.048, 0.1237], ["W", 0.6846, 0.7154, 0.0592], ["Se", 0.3526, 0.3831, 0.9942], ["Se", 0.3541, 0.3835, 0.1242], ["W", 0.8523, 0.0501, 0.0602], ["Se", 0.5185, 0.7158, 0.9939], ["Se", 0.5194, 0.7159, 0.125], ["W", 0.6844, 0.2147, 0.059], ["Se", 0.3528, 0.8818, 0.9942], ["Se", 0.3526, 0.8831, 0.1246], ["W", 0.8532, 0.5498, 0.0585], ["Se", 0.5194, 0.2158, 0.9934], ["Se", 0.5187, 0.2158, 0.1245], ["W", 0.0182, 0.882, 0.0592], ["Se", 0.6863, 0.5499, 0.9933], ["Se", 0.6874, 0.5495, 0.1236], ["W", 0.0209, 0.3821, 0.0593], ["Se", 0.6859, 0.0488, 0.9942], ["Se", 0.6852, 0.0495, 0.1252], ["Al", 0.5906, 0.6415, 0.5524], ["O", 0.6887, 0.2544, 0.4851], ["O", 0.3421, 0.2095, 0.4225], ["Nb", 0.6738, 0.6041, 0.4419], ["O", 0.3296, 0.4706, 0.2681], ["O", 0.6526, 0.8141, 0.5702], ["O", 0.1621, 0.0684, 0.7171], ["O", 0.9616, 0.8507, 0.8936], ["Al", 0.9703, 0.9293, 0.8342], ["Al", 0.4409, 0.5794, 0.637], ["O", 0.2631, 0.4579, 0.4739], ["O", 0.849, 0.6842, 0.7382], ["Al", 0.2489, 0.5346, 0.3092], ["Nb", 0.4828, 0.9244, 0.4205], ["O", 0.2584, 0.4634, 0.371], ["O", 0.0721, 0.4667, 0.2901], ["O", 0.6687, 0.4356, 0.4464], ["Nb", 0.31, 0.8145, 0.6643], ["Al", 0.9783, 0.5599, 0.2832], ["O", 0.45, 0.8664, 0.5051], ["Nb", 0.0719, 0.3587, 0.42], ["Al", 0.348, 0.6397, 0.7359], ["Nb", 0.1132, 0.0588, 0.2728], ["O", 0.0722, 0.5209, 0.4316], ["O", 0.3959, 0.6865, 0.6695], ["O", 0.6436, 0.0697, 0.6171], ["O", 0.0286, 0.3674, 0.8132], ["O", 0.9454, 0.2561, 0.4711], ["O", 0.6834, 0.7742, 0.706], ["O", 0.1758, 0.5174, 0.7253], ["O", 0.9821, 0.8346, 0.5463], ["O", 0.1779, 0.7749, 0.6012], ["O", 0.6933, 0.5731, 0.5273], ["O", 0.6059, 0.6076, 0.6253], ["Nb", 0.661, 0.3841, 0.7586], ["O", 0.6595, 0.4702, 0.6956], ["O", 0.8342, 0.2171, 0.2576], ["O", 0.4798, 0.4924, 0.4105], ["O", 0.1628, 0.2878, 0.7441], ["O", 0.0591, 0.1851, 0.2895], ["O", 0.1554, 0.8341, 0.6904], ["O", 0.0522, 0.1043, 0.8351], ["Nb", 0.3005, 0.256, 0.6917], ["Nb", 0.94, 0.763, 0.3713], ["O", 0.6045, 0.9669, 0.7645], ["O", 0.1461, 0.2284, 0.412], ["O", 0.5957, 0.2211, 0.7048], ["Nb", 0.5128, 0.2311, 0.4441], ["O", 0.2679, 0.0131, 0.3018], ["O", 0.8872, 0.0428, 0.7277], ["Nb", 0.5074, 0.0619, 0.7537], ["Al", 0.0348, 0.8278, 0.4829], ["O", 0.0207, 0.9657, 0.2208], ["Al", 0.9752, 0.2786, 0.296], ["O", 0.9108, 0.5067, 0.5201], ["O", 0.0472, 0.8575, 0.7936], ["Nb", 0.4013, 0.3571, 0.2603], ["O", 0.6091, 0.4727, 0.8076], ["O", 0.8334, 0.4689, 0.2446], ["Al", 0.0085, 0.0415, 0.6862], ["O", 0.4485, 0.5977, 0.7707], ["O", 0.2562, 0.3078, 0.5592], ["O", 0.8872, 0.6534, 0.6291], ["Nb", 0.5903, 0.93, 0.5607], ["O", 0.565, 0.6629, 0.4806], ["O", 0.1086, 0.7255, 0.2668], ["O", 0.4064, 0.8362, 0.598], ["O", 0.5955, 0.2102, 0.7981], ["O", 0.6834, 0.3384, 0.5912], ["O", 0.5105, 0.2222, 0.2683], ["O", 0.8661, 0.6309, 0.8519], ["O", 0.4318, 0.9975, 0.6781], ["O", 0.4306, 0.97, 0.3541], ["Al", 0.9437, 0.6691, 0.7875], ["O", 0.9975, 0.904, 0.3255], ["O", 0.1541, 0.7737, 0.4945], ["O", 0.6656, 0.0353, 0.4226], ["O", 0.9481, 0.3471, 0.701], ["O", 0.3128, 0.7089, 0.3135], ["O", 0.2716, 0.1998, 0.2294], ["O", 0.1977, 0.0742, 0.5054], ["O", 0.5804, 0.4777, 0.2387], ["O", 0.5549, 0.2309, 0.3751], ["Nb", 0.7282, 0.4221, 0.5249], ["O", 0.4144, 0.5709, 0.5693], ["O", 0.9058, 0.6096, 0.3353], ["Nb", 0.0514, 0.8446, 0.6115], ["Al", 0.4034, 0.5852, 0.4389], ["Nb", 0.7314, 0.9031, 0.7552], ["O", 0.0778, 0.6345, 0.781], ["Al", 0.7707, 0.1609, 0.47], ["Al", 0.1751, 0.9348, 0.746], ["Nb", 0.3099, 0.1836, 0.5581], ["O", 0.8874, 0.6942, 0.4497], ["O", 0.1341, 0.4315, 0.6044], ["Al", 0.4479, 0.4575, 0.7955], ["O", 0.3355, 0.0126, 0.7751], ["Al", 0.1692, 0.1023, 0.4402], ["O", 0.433, 0.0885, 0.5764], ["Nb", 0.1048, 0.3686, 0.6708], ["O", 0.3085, 0.3795, 0.8385], ["O", 0.4773, 0.2901, 0.5168], ["O", 0.3644, 0.2868, 0.3291], ["O", 0.135, 0.7801, 0.3749], ["O", 0.4074, 0.2432, 0.6407], ["Al", 0.2847, 0.7816, 0.5426], ["Nb", 0.7658, 0.6592, 0.6738], ["O", 0.3249, 0.7822, 0.74], ["Al", 0.3216, 0.3443, 0.3868], ["Al", 0.2472, 0.4683, 0.5445], ["Al", 0.4351, 0.1309, 0.3259], ["Al", 0.0764, 0.5926, 0.4913], ["O", 0.0581, 0.932, 0.4279], ["Al", 0.0086, 0.457, 0.7595], ["O", 0.4151, 0.3206, 0.7483], ["O", 0.4262, 0.7416, 0.4154], ["Nb", 0.5598, 0.1718, 0.6262], ["O", 0.432, 0.0452, 0.4551], ["O", 0.9584, 0.2882, 0.3645], ["O", 0.9336, 0.8822, 0.6576], ["O", 0.2068, 0.604, 0.5317], ["O", 0.7306, 0.0519, 0.5219], ["Nb", 0.2381, 0.8225, 0.3168], ["Nb", 0.1319, 0.2838, 0.814], ["O", 0.323, 0.4275, 0.6692], ["O", 0.7424, 0.7048, 0.3811], ["O", 0.8461, 0.461, 0.7716], ["O", 0.1798, 0.0291, 0.6071], ["O", 0.8008, 0.8656, 0.8137], ["O", 0.0964, 0.1977, 0.6543], ["H", 0.6074, 0.2789, 0.2684], ["H", 0.8047, 0.2805, 0.2496], ["H", 0.8448, 0.4553, 0.208], ["H", 0.6673, 0.4803, 0.2384], ["H", 0.9021, 0.7164, 0.8773], ["H", 0.1714, 0.6996, 0.7703], ["H", 0.7674, 0.5767, 0.8521], ["H", 0.0363, 0.8837, 0.9177]]}, "definitions": "The barrier for holes is the channel's valence edge less the insulator's, and that for electrons is the insulator's conduction edge less the channel's. By our own rule, the glass's valence edge passes over one filled level for every 20 anions, which in oxides usually puts it 0.2 to 0.7 eV under the highest, and with nitrogen can put it further. Its conduction edge passes over up to as many empty levels that are spread over fewer than ten atoms.", "run_times": ["r²SCAN and HSE06 on the channel in our DFT code, 2 runs (3 to 12 atoms): 24 to 45 s each on 16 vCPUs (AMD EPYC, Intel Xeon).", "melt, quench and vibrations of the glass with PET-MAD, 6 runs (108 atoms): 1,263 to 2,820 s each on 4 vCPUs (AMD EPYC, Intel Xeon).", "r²SCAN relaxation of the glass in our DFT code, 6 runs (108 atoms): 169 to 514 s each on 16 vCPUs (AMD EPYC, Intel Xeon).", "levels of the glass in our DFT code, once with HSE06 and twice with dielectric-dependent PBE0, 6 runs (108 atoms): 266 to 486 s each on 16 vCPUs (AMD EPYC, Intel Xeon).", "melt and quench of the film with PET-MAD, 16 runs (138 atoms): 1,612 to 2,773 s each on 4 vCPUs (AMD EPYC).", "relaxation of the sheet on the film with PET-MAD and D3, 16 runs (174 atoms): 408 to 718 s each on 4 vCPUs (AMD EPYC).", "r²SCAN+rVV10 relaxation of the stack in our DFT code, 16 runs (174 atoms): 78 to 182 s each on 16 vCPUs (AMD EPYC)."]}